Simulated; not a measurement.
{"formula": "Sr2Cu4Sb3As", "space_group": "P-4m2", "property": "orbital make-up of the electronic states", "method": {"name": "r²SCAN, with Löwdin's projections of the states", "program": "our DFT code", "known_error": "In our tests on 61 crystals, our DFT code and VASP agreed within 0.05 eV on a centre and 1 point on a share nine times in ten, but another choice of orbitals often changes a share by 10 to 60% of itself, and typically moves a centre by 0.1 eV, or by 0.3 for an early metal's d and 0.7 for a metal's p."}, "notes": ["Our DFT code projects the states on free atoms' orbitals, made orthogonal by Löwdin's method, and our own script averages over energy, so counts and shares are approximate.", "A shell's centre is the mean energy of the middle 80% of its filled states, over all its element's atoms, and its marks are the means around their 10% and 90% points. Its count includes its share of the bonds, so a formally empty shell has one too.", "Energies are from the Fermi level, and states are counted down to −12 eV, or −17 for Sb 5s, Sb 5p, As 4s and As 4p. A shell may have gaps between its marks, so its centre is a mean and needn't be a level. Weight in a distant band can pull a mark far out, and the centre too.", "Densities of states are of both spins, and are converged to about 5%, except beside narrow peaks and in dips. Those at the Fermi level are averaged over about 0.1 eV, so beside a steep edge they take in its tail.", "The rest of the states lies in shells that aren't named, such as most elements' outer s, or in no orbital, as between the atoms. Most metals' empty p shells aren't projected on, so their neighbours' counts and shares take in part of that weight.", "The empty d shell of Sr is projected on for the shares, and not for the counts.", "The d shell of Sr is wide enough to take in part of the neighbours' states, so its weight at the Fermi level can be too high.", "These states are calculated without spin–orbit coupling, which would split Sb 5p."], "structure": {"cell": {"a": 4.498, "c": 10.612}, "sites": [["Sr", "2g", 0, 0.5, 0.2478], ["Cu", "1a", 0, 0, 0], ["Cu", "1b", 0.5, 0.5, 0], ["Cu", "2g", 0, 0.5, 0.6239], ["Sb", "1c", 0.5, 0.5, 0.5], ["Sb", "2g", 0, 0.5, 0.8674], ["As", "1d", 0, 0, 0.5]], "relaxed_in": "r²SCAN", "starting_structure": "a calculated one from the Alexandria database"}, "values": {"filled_shells": {"Cu 3d": {"electrons_per_atom": 9.8, "centre_eV": -3.14, "lower_mark_eV": -4.1, "upper_mark_eV": -2.1}, "Sb 5s": {"electrons_per_atom": 1.7, "centre_eV": -9.7, "lower_mark_eV": -10.9, "upper_mark_eV": -4.7}, "Sb 5p": {"electrons_per_atom": 4.2, "centre_eV": -3.11, "lower_mark_eV": -5.4, "upper_mark_eV": -0.7}, "As 4s": {"electrons_per_atom": 1.9, "centre_eV": -10.9, "lower_mark_eV": -12.5, "upper_mark_eV": -4.2}, "As 4p": {"electrons_per_atom": 4.0, "centre_eV": -3.39, "lower_mark_eV": -6.5, "upper_mark_eV": -0.8}}, "states_at_the_fermi_level_per_eV_per_atom": 0.31, "mean_states_per_eV_per_atom_in_ranges_from_the_fermi_level": {"−1.5 to 0 eV": 0.45, "−0.3 to 0 eV": 0.38, "0 to 0.3 eV": 0.27, "0 to 1.5 eV": 0.17}, "shares_at_the_fermi_level_percent": {"Sb 5p": 45, "Cu 3d": 20, "As 4p": 14, "Sr 4d": 11, "Sb 5s": 2, "As 4s": 1, "the rest": 6}, "states_at_the_fermi_level_per_eV_per_atom_of_its_element": {"Sr 4d": 0.18, "Cu 3d": 0.15, "Sb 5s": 0.023, "Sb 5p": 0.47, "As 4s": 0.046, "As 4p": 0.43}}, "ground_state": {"method": "r²SCAN", "program": "our DFT code", "energy_above_hull_meV_per_atom": 16, "magnetic_order": "none"}, "notes_on_the_results": {"notes": ["Within 1.5 eV of the Fermi level the density of states, per eV and atom and averaged over about 0.1 eV, is highest (0.60) at −1.45 eV. Within 1.5 eV of the Fermi level it is lowest (0.11) at +1.10 eV."]}, "run_times": {"this_property": ["Our DFT code, r²SCAN single point with density of states, 2 runs (10 atoms, 256 k-points, 1,575-point k-mesh for the density of states): 41 to 57 s each on 16 vCPUs (AMD EPYC).", "Of these, the runs added for the analysis of the shells (methods run: r²SCAN) used 11 vCPU-minutes.", "Of these, the runs added for the analysis of the Fermi level (methods run: r²SCAN) used 15 vCPU-minutes.", "A calculation may also rest on runs that weren't added for it."]}}